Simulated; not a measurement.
{"formula": "La4Pd3Bi8", "space_group": "P-4m2", "property": "optical response and colour of a metal", "method": {"name": "r²SCAN+rVV10", "program": "dft", "known_error": "In our tests on 21 metals, its reflectance near 633 nm missed the measured one by 4 percentage points in the median, but by 19 to 28 in copper, TiN and AuAl₂, and in an earlier test by 38 in VN."}, "notes": ["The spectrum is that of independent particles, without local fields or spin–orbit coupling. The free electrons' damping isn't calculated, but taken as 0.1 eV. The transitions between bands are smeared by 0.1 eV, and their lifetimes, which would smooth peaks and dips, are left out.", "A reflectance is a flat surface's at normal incidence, and the colour is that of its mirror reflection in daylight. They and ε are means over polarisations. The film is free-standing and has that mean ε, and the sunlight is AM1.5G. The sphere is far smaller than the wavelength, and a value for a range is a mean over photon energy. The dip is the lowest clear local minimum from 390 to 750 nm, and its place is only rough.", "r²SCAN+rVV10 misplaces the f levels of La, so the transitions from or to them are unreliable.", "The lowest plasmon is taken as the first energy at which ε₁ rises through zero with an ε₂ under 2, or under 5 if that zero is sharp. The strongest peak of energy loss can lie far higher. Over 8 eV ε₁ often grazes zero, so the plasmon can be many eV wide, and another zero could have counted. Its energy hasn't been tested against measurement."], "values": {"unscreened_plasma_energy_of_free_electrons_eV": 3.64, "least_unscreened_plasma_energy_over_polarisations_eV": 1.46, "polarisation_of_plasmon_and_onset": "across c", "lowest_plasmon_eV": 12.41, "interband_onset_eV": null, "reflectance_percent": {"450 nm": 41, "550 nm": 44, "633 nm": 46, "650 nm": 47}, "permittivity_at_633_nm": {"ε1": 0.32, "ε2": 9.7}, "dip_in_reflectance": {"wavelength_nm": 470, "reflectance_percent": 40}, "interband_ε2": {"0.5 eV": 89, "0.75 eV": 44, "1 eV": 29, "1.25 eV": 16, "1.5 eV": 10, "2 eV": 10, "3 eV": 12, "5 eV": 7.5}, "colour_CIELAB": {"L*": 72, "a*": 1, "b*": 3, "C*": 3}, "sunlight_absorbed_by_an_opaque_piece_percent": 41, "daylight_through_a_10_nm_film_percent": 38, "width_of_hyperbolic_range_eV": 0.0, "absorption_of_a_small_sphere_in_water_um2_per_um3": {"400 to 700 nm": 20, "700 to 1350 nm": 6.7}, "mean_interband_ε2_from_800_to_2500_nm": 32}, "structure": {"cell": {"a": 4.646, "c": 19.827}, "sites": [["La", "2g", 0, 0.5, 0.1193], ["La", "2g", 0, 0.5, 0.6131], ["Pd", "1a", 0, 0, 0], ["Pd", "1b", 0.5, 0.5, 0], ["Pd", "1c", 0.5, 0.5, 0.5], ["Bi", "2e", 0, 0, 0.2518], ["Bi", "2f", 0.5, 0.5, 0.2528], ["Bi", "2g", 0, 0.5, 0.4281], ["Bi", "2g", 0, 0.5, 0.9222]], "relaxed_in": "r²SCAN+rVV10", "starting_structure": "a calculated one, made by putting other elements into a structure from the Materials Project or the Crystallography Open Database and relaxing it with the learned potential PET-OMat"}, "ground_state": {"method": "r²SCAN+rVV10", "program": "dft", "energy_above_hull_meV_per_atom": 15, "magnetic_order": "none"}, "notes_on_the_results": {"notes": ["The free electrons' plasma energy is 3.64 eV (4.3 across c and 1.5 along c). The plasmon is given for light polarised across c, where the crystal conducts best. That polarisation's ε₁ first rises through zero at 2.49 eV, but with an ε₂ of 9.9 that is too damped to count as a plasmon. The lowest zero that is sharp, or has little loss, is the plasmon at 12.41 eV.", "Up to 8 eV, the mean ε₂ of the transitions between bands has a local peak of 12 at 2.9 eV. For light polarised across c, the ε₂ of the transitions between bands is already over 1 at 0.3 eV, the lowest energy that is looked at, so no onset is given. A clear window, in which it stays under 1 just above the plasmon, is looked for only where the plasmon lies under 5 eV.", "At 633 nm, by axis, ε is −3.2 + 9.0i across c and 7.2 + 11i along c. Depending on the polarisation, it reflects 49% across c and 38% along c, a contrast of 11 points.", "The absorption of a small sphere of it in water has no strong, clear peak between 0.5 and 5 eV, but rises to 71 μm² per μm³ by 5 eV. The sphere's plasmon needs ε₁ near −3.5 and a small ε₂.", "From 1.48 eV to 2.49 eV, ε₁ is negative for one polarisation and positive for another, and that is the widest of several such stretches. But to count as hyperbolic it has to be larger in size than ε₂ in both, and no such range is 0.05 eV wide. Within that stretch it comes nearest at 1.87 eV, where ε is −5.0 + 8.5i across c and 6.1 + 10i along c."]}, "run_times": {"this_property": ["r²SCAN+rVV10 single point with independent-particle optics (15 atoms, 196 k-points, 98-point k-mesh for the optics, 290 bands, k·p interpolation between the k-points): 94 s on 16 vCPUs (AMD EPYC)."]}}